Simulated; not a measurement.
{"material": "amorphous In₄₇Zn₃₀Ga₂₃ oxide", "nominal_atomic_percent": {"Ga": 9.79, "In": 20.0, "O": 57.45, "Zn": 12.77}, "how_its_cells_were_made": "The learned potential PET-MAD-S 1.6 cooled 6 melts of about 101 atoms (starting temperature 3400 to 3700 K) at 74 to 81 K/ps, with its pressure corrected to DFT's, to 45% of their starting temperature, and then to 300 K in a few ps. VASP, in r²SCAN+rVV10 without spin, then relaxed each glass's atoms and volume at 0 K. Springs kept the hot anions from pairing. So fast a quench leaves more disorder than a real glass has, and the composition may really crystallise or unmix.", "cell": "Number 5 of 6. One cell's values scatter about the glass's.", "atoms_in_the_cell": {"Ga": 9, "In": 21, "O": 58, "Zn": 13}, "structure": {"method": "A learned potential's quench, last relaxed in r²SCAN+rVV10 by our DFT code.", "cubic_cell_side_angstrom": 10.783, "positions_angstrom": {"Ga": [[9.21, 5.57, 5.3], [1.18, 0.31, 10.71], [5.37, 4.14, 9.28], [9.11, 2.5, 6.22], [7.7, 4.11, 3.35], [2.76, 0.17, 8.04], [2.34, 4.54, 4.68], [7.6, 2.08, 9.05], [3.74, 9.58, 5.14]], "In": [[10.08, 4.86, 10.51], [4.49, 1.12, 10.75], [9.86, 10.55, 8.58], [1.24, 9.47, 2.63], [6.88, 6.28, 0.8], [9.22, 0.82, 2.24], [8.54, 7.92, 3.15], [4.02, 7.05, 3.41], [0.53, 2.55, 8.37], [1.07, 6.23, 2.08], [1.83, 8.16, 9.68], [7.43, 9.79, 10.6], [8.6, 7.55, 7.52], [10.74, 3.31, 3.29], [1.22, 0.86, 5.32], [5.91, 4.99, 5.93], [2.25, 3.55, 0.36], [9.12, 10.16, 5.26], [3.72, 1.64, 3.44], [0.94, 8.32, 6.14], [6.12, 1.47, 5.26]], "O": [[5.14, 8.74, 3.91], [1.95, 2.76, 4.17], [9.54, 6.13, 8.79], [0.45, 4.07, 1.38], [9.39, 9.21, 10.12], [8.76, 2.96, 2.33], [10.37, 1.14, 6.83], [1.0, 4.25, 9.43], [2.31, 9.63, 0.53], [2.17, 1.8, 7.34], [10.47, 7.94, 2.36], [2.93, 5.13, 1.72], [3.92, 2.52, 1.58], [10.19, 3.85, 7.2], [8.18, 5.92, 3.75], [3.89, 7.65, 9.79], [7.66, 2.91, 7.41], [10.36, 1.38, 4.04], [2.46, 7.81, 2.36], [6.34, 5.69, 9.61], [9.88, 9.16, 7.09], [6.9, 8.52, 8.6], [5.0, 6.97, 1.49], [4.4, 0.13, 8.83], [0.78, 6.77, 0.03], [0.35, 0.28, 1.59], [5.42, 10.15, 0.72], [4.18, 2.03, 5.47], [6.45, 3.56, 4.57], [7.66, 0.28, 8.73], [10.53, 1.29, 9.82], [1.32, 10.11, 8.95], [5.06, 3.99, 7.5], [8.03, 8.28, 5.35], [8.92, 6.06, 0.93], [5.19, 6.89, 6.67], [7.81, 0.89, 0.72], [7.79, 5.72, 6.59], [8.5, 3.47, 9.96], [10.38, 6.65, 6.13], [2.4, 10.09, 6.44], [3.76, 4.44, 10.01], [5.98, 2.5, 9.98], [0.81, 5.25, 3.92], [1.7, 7.22, 7.8], [8.25, 10.04, 3.27], [5.34, 10.12, 6.12], [2.72, 10.62, 3.86], [6.5, 4.39, 1.81], [4.13, 5.1, 4.22], [0.29, 9.63, 4.64], [7.39, 8.3, 1.39], [9.2, 3.79, 4.8], [8.03, 1.05, 5.63], [2.39, 4.8, 6.49], [5.66, 0.89, 3.32], [2.9, 7.83, 5.2], [2.46, 1.61, 10.31]], "Zn": [[3.26, 6.57, 6.76], [5.47, 7.2, 8.66], [6.24, 9.98, 2.64], [3.77, 6.09, 0.19], [4.63, 4.27, 2.33], [6.15, 8.36, 5.6], [9.82, 7.73, 0.4], [3.47, 3.14, 6.91], [5.98, 10.19, 7.95], [8.45, 4.6, 8.15], [0.52, 5.54, 7.69], [7.45, 2.86, 0.81], [4.09, 8.73, 0.76]]}}, "density": {"method": "The volume that VASP's r²SCAN+rVV10 gave after the learned potential's quench.", "known_error": "It was 4% from the measured density (root mean square) in 45 oxide glasses and dense films.", "g_per_cm3": 6.38}, "thermal_conductivity": {"method": "Calculated by the harmonic theory of Allen and Feldman, in r²SCAN+rVV10 without spin, by our plane-wave PAW DFT code. That relaxed the cell's atoms again at its volume, to 0.003 eV/Å, and found its force constants by perturbation theory, at 500 eV and Γ. They were interpolated to 4×4×4 wavevectors, with the long-ranged forces of the Born charges. A mode's diffusivity sums its couplings to the others by the heat flux, and we gave that sum's delta function a Gaussian's standard deviation of 0.96 meV, which is four spacings of the lower half of the modes. The modes have Bose–Einstein statistics, and the structure is frozen at every temperature. Anharmonicity, the long free paths of sound waves, any electrons' heat and a film's interfaces are left out.", "known_error": "It usually reads low, and it failed its check on films. For about 55 bulk oxide glasses at room temperature, it gave a median 0.8 of the measured value, and 0.65 to 1.1 for eight in ten. About a quarter of those were measured as diffusivities, which we multiplied by our own heat capacities. For 19 oxide and nitride films the median was 0.8 too, but that range was 0.5 to 1.6, and it predicted the changes between one laboratory's films no better than assuming none. In–Zn and In–Ga–Zn oxides read 0.45 to 0.75, and no oxide of Hf or Zr could be checked. Other temperatures are nearly unchecked, and the cold values can be much lower still, as Si₃N₄'s was at 100 K.", "at_300_k_w_per_m_k": 0.826, "along_x_y_and_z_at_300_k_w_per_m_k": [0.807, 0.888, 0.782], "by_temperature_w_per_m_k": {"100 K": 0.476, "150 K": 0.619, "200 K": 0.715, "250 K": 0.781, "300 K": 0.826, "400 K": 0.879, "500 K": 0.908, "600 K": 0.924}}, "dielectric_response": {"method": "Perturbation theory in r²SCAN+rVV10 by our DFT code, on a shifted 2×2×2 mesh, with the ions' part from the harmonic modes at Γ. One soft mode can dominate that part in a cell.", "known_error": "These weren't themselves checked against measurements. In 356 oxide cells both constants were a median 2% above those of a method in VASP, whose static constant erred by about 25% against measured oxides. That one was 1.6 to 1.8 times too high for five of nine films with much La or Zr, and only 0.4 to 0.6 of the four highest measured constants, those of Nb₂O₅, SrTa₂O₆, LaLuO₃ and a bismuth borate.", "electronic_dielectric_constant": 4.38, "static_dielectric_constant": 14.9, "mean_born_charges_e": {"Ga": 2.95, "In": 3.25, "O": -2.12, "Zn": 2.15}}, "run_times": ["r²SCAN+rVV10 relaxation, perturbation theory with a field and Allen–Feldman sums in our DFT code (101 atoms): 751 s on 16 vCPUs (AMD EPYC)."]}